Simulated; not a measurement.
{"formula": "KAgSbSe3", "space_group": "P2_1/m", "property": "Mössbauer parameters", "of": {"nucleus": "121Sb"}, "method": {"name": "r²SCAN+rVV10", "program": "dft", "known_error": "In our tests its isomer shifts missed 16 measured ones by 0.5 mm/s on average, and its quadrupole couplings missed 83 measured ones of various elements, three of them Sb's, by 10% in the median."}, "notes": ["The parameters are for atoms at rest. Velocities are for the γ ray of 37.13 keV. The coupling is eQVzz, for the ground level's tabulated quadrupole moment Q of −543 mb (Stone, IAEA, INDC(NDS)-0833, 2021).", "The isomer shift is against InSb, from the density at the nucleus by a straight line that is fitted to the measured shifts of 16 sites. In our tests that line put InSb itself at +0.47 mm/s, and not at zero. How well it ranks similar crystals hasn't been tested.", "Spin–orbit coupling is left out, which can move the gradients at and beside Sb. In our tests it moved some heavy elements' by next to nothing, and Bi's in Bi₂Se₃ by over half."], "structure": {"cell": {"a": 8.807, "b": 4.068, "c": 9.488, "beta": 106.02}, "sites": [["K", "2e", 0.2084, 0.25, 0.2612], ["Ag", "2e", 0.0685, 0.25, 0.595], ["Sb", "2e", 0.674, 0.25, 0.1371], ["Se", "2e", 0.1142, 0.25, 0.8884], ["Se", "2e", 0.543, 0.25, 0.8379], ["Se", "2e", 0.755, 0.25, 0.4498]], "relaxed_in": "r²SCAN+rVV10", "starting_structure": "a calculated one from the Alexandria database"}, "values": {"sites": {"Sb": {"isomer_shift_mm_per_s": -5.58, "quadrupole_coupling_mm_per_s": 1.22, "Vzz_1e21_V_per_m2": -2.79, "asymmetry": 0.1, "Vzz_axis": "towards a neighbouring Se"}}}, "ground_state": {"method": "r²SCAN+rVV10", "program": "dft", "energy_above_hull_meV_per_atom": 65, "magnetic_order": "none"}, "notes_on_the_results": {"notes": ["By Löwdin's projections, Sb's valence shell holds 1.83 s and 2.45 p electrons, of which the p orbital along the axis of Vzz holds 0.82 electrons, and the two across it 0.81 each on average. These counts move charge from anions to cations, so they compare only between sites with like neighbours, and to about 0.03 electron. In our tests an imbalance of under 0.2 electron followed the gradient poorly. In a few test crystals an s electron was worth about −19 mm/s of shift, and a p electron +1."]}, "run_times": {"this_property": ["r²SCAN+rVV10 single point with electric field gradients, 2 runs (12 atoms): 33 s (576 k-points) and 34 s (294 k-points) on 16 vCPUs (Intel Xeon).", "r²SCAN+rVV10 single point (12 atoms, 294 k-points): 34 s on 16 vCPUs (Intel Xeon).", "Together these used 27 vCPU-minutes."]}}